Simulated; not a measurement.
{"formula": "V3Co4Zn", "space_group": "P4/mmm", "property": "plasma frequency and Fermi velocity", "method": {"name": "r²SCAN", "program": "The DFT code and BoltzTraP2 26.3.1", "known_error": "In our tests on 28 metals, its plasma frequencies missed the measured ones by 13% in the median and were mostly too high, most of all in the magnets Fe and FeSn, at 1.7 and 2.6 times the measured."}, "notes": ["BoltzTraP2 interpolated the bands from 486 irreducible k-points. The sums over the Fermi surface are at 300 K, without spin–orbit coupling. The plasma frequency is Drude's, unscreened. All electrons are taken to have one mean free path λ, which isn't calculated. Correlations that make electrons heavier are left out.", "These are the figures of the magnetic order that is given, and can change much with that order.", "The remaining notes are on the crystal's structure and ground state.", "r²SCAN puts the magnetic metals Cr, Fe and Co too low in energy beside many of their compounds, so one that has been made can seem unstable, most of all where that element is among its competing phases.", "r²SCAN can give a metal moments that are too large, or that the real one lacks, and can choose the wrong order."], "values": {"plasma_frequency_eV": 2.06, "rms_fermi_velocity_1e5_m_per_s": 1.69, "resistivity_times_mean_free_path_1e-16_ohm_m2": 22.3, "lowest_plasma_frequency_eV": 2.05, "highest_plasma_frequency_eV": 2.08, "resistivity_times_mean_free_path_along_best_axis_1e-16_ohm_m2": 19.7, "resistivity_times_mean_free_path_along_worst_axis_1e-16_ohm_m2": 23.9, "spin_polarisation_of_current_percent": 91}, "structure": {"cell": {"a": 4.068, "c": 5.72}, "sites": [["V", "1a", 0, 0, 0], ["V", "1b", 0, 0, 0.5], ["V", "1c", 0.5, 0.5, 0], ["Co", "4i", 0, 0.5, 0.2436], ["Zn", "1d", 0.5, 0.5, 0.5]], "relaxed_in": "r²SCAN", "starting_structure": "a calculated one from the Alexandria database"}, "ground_state": {"method": "r²SCAN", "program": "dft", "energy_above_hull_meV_per_atom": 44, "magnetic_order": "ferromagnetic"}, "notes_on_the_results": {"notes": ["The plasma frequency is 2.05 eV in the ab plane and 2.08 along c, with a root mean square of 2.06.", "The resistivity times λ is 23.9 × 10⁻¹⁶ Ω m² in the ab plane and 19.7 along c, with a harmonic mean of 22.3.", "The mean plasma frequency is 2.01 eV for the majority spin and 0.45 eV for the minority spin, which add in squares. In these sums the two spins have 0.66 and 0.01 states per eV and atom, with root-mean-square velocities of 1.67 and 2.56 × 10⁵ m/s. With one relaxation time, the current's spin polarisation is 91%, in favour of the majority spin."]}, "run_times": {"this_property": ["r²SCAN single point with band energies, 5 runs (8 atoms, 864 k-points, spin-polarised): from 7 s (bands at 205 k-points) to 25 s (bands at 486 k-points) on 16 vCPUs, summing to 71 s.", "BoltzTraP2, band interpolation and Boltzmann transport, 3 runs (8 atoms): from 6 s (15 bands, 90 irreducible k-points) to 7 s (16 bands, 486 irreducible k-points) on 4 vCPUs (AMD EPYC), summing to 19 s.", "Together these used 20 vCPU-minutes."]}}